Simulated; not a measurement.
{"formula": "C10H14MnN4O8", "space_group": "P-1", "property": "relaxed structure and formation energy", "method": {"name": "r²SCAN+rVV10", "program": "dft", "known_error": "On molecular and organic crystals with hydrogen in our tests, none with a Hubbard U, it put 14 formation energies 0.1 eV per atom below their measured enthalpies, and made volumes 5% too small, on average. Its competing phases and elements may have used any of our builds. Put on one zero, their energies agreed within 0.13 meV per atom in nine of ten, but about one magnetic run in fifty ended in another state."}, "notes": ["The hull is built from a list of measured and predicted phases of these elements, in the same method. Most of those were relaxed by a learned potential and then loosely by DFT, which in a few left the potential's cell as it was.", "In our tests the cohesive energies of 22 transition metals missed by 0.4 eV per atom on average, and a compound carries its elements' errors in proportion.", "The formation energy leaves out zero-point energy, which matters with so much hydrogen.", "The cohesive energy is relative to free atoms, and not to free molecules.", "An organic compound can lie far above the hull and still keep, since its bonds change only over high barriers.", "The groups are judged by their atoms' distances, and leave out bonds to metals.", "A label such as C1 counts that element's sites, in the structure's order.", "The formation energy is relative to antiferromagnetic δ-Mn (lower in r²SCAN+rVV10 than its usual form), graphite, O₂ molecules, N₂ molecules and H₂ molecules.", "Our list of phases has no other structure of this formula, so none was compared.", "Without a U, the gap in r²SCAN+rVV10 of a compound with moments on an open d shell can be several times too narrow.", "r²SCAN+rVV10 can choose the wrong magnetic order, or give one to a crystal that really has none."], "caution": "Some of these results are doubtful; see the notes after them.", "structure": {"cell": {"a": 5.195, "b": 7.111, "c": 9.653, "alpha": 81.31, "beta": 91.03, "gamma": 73.63}, "sites": [["Mn", "1a", 0, 0, 0], ["C", "2i", 0.1079, 0.1717, 0.7178], ["C", "2i", 0.1625, 0.6894, 0.2584], ["C", "2i", 0.2906, 0.5173, 0.3516], ["C", "2i", 0.3604, 0.5271, 0.8061], ["C", "2i", 0.4634, 0.5953, 0.6825], ["O", "2i", 0.1812, 0.205, 0.0877], ["O", "2i", 0.2108, 0.2119, 0.6047], ["O", "2i", 0.2123, 0.0287, 0.8145], ["O", "2i", 0.2663, 0.0343, 0.3627], ["N", "2i", 0.2714, 0.7445, 0.1408], ["N", "2i", 0.4909, 0.3608, 0.8915], ["H", "2i", 0.1683, 0.6071, 0.8405], ["H", "2i", 0.1982, 0.4738, 0.446], ["H", "2i", 0.2312, 0.1, 0.4446], ["H", "2i", 0.2505, 0.1517, 0.1856], ["H", "2i", 0.319, 0.249, 0.034], ["H", "2i", 0.3513, 0.7327, 0.6167], ["H", "2i", 0.4534, 0.9499, 0.3769]], "relaxed_in": "r²SCAN+rVV10", "before_relaxation": {"source": "a measured one from the Crystallography Open Database", "space_group": "P-1", "cell": {"a": 5.312, "b": 7.315, "c": 9.742, "alpha": 80.58, "beta": 89.66, "gamma": 72.54}, "sites": [["Mn", "1a", 0, 0, 0], ["C", "2i", 0.1054, 0.1749, 0.7177], ["C", "2i", 0.1639, 0.6878, 0.2569], ["C", "2i", 0.291, 0.5191, 0.3496], ["C", "2i", 0.362, 0.5223, 0.8075], ["C", "2i", 0.4655, 0.5909, 0.6842], ["O", "2i", 0.18, 0.193, 0.0896], ["O", "2i", 0.2045, 0.2152, 0.6046], ["O", "2i", 0.2081, 0.0341, 0.8136], ["O", "2i", 0.2677, 0.028, 0.3651], ["N", "2i", 0.2701, 0.7426, 0.1391], ["N", "2i", 0.4893, 0.3608, 0.8936], ["H", "2i", 0.1917, 0.5953, 0.8308], ["H", "2i", 0.2124, 0.4815, 0.4331], ["H", "2i", 0.24, 0.087, 0.438], ["H", "2i", 0.246, 0.156, 0.174], ["H", "2i", 0.297, 0.222, 0.049], ["H", "2i", 0.371, 0.7091, 0.6261], ["H", "2i", 0.419, 0.95, 0.371]]}}, "values": {"formation_energy_eV_per_atom": -0.549, "energy_above_hull_meV_per_atom": 215, "cohesive_energy_eV_per_atom": 4.74, "band_gap_eV": 0.88, "gap_is_direct": false, "least_direct_gap_eV": 0.97, "density_g_per_cm3": 1.84, "volume_Å3_per_atom": 9.12, "magnetic_order": "ferromagnetic", "kind_of_order_is_decided_in_this_method": false, "net_moment_μB_per_formula_unit": 5.0, "covalent_groups_of_non_metals_per_formula_unit": {"C5H3N2O2": 2, "H2O": 4}, "dimensions_of_bonding": 0, "is_polar": false, "nearest_neighbours_Å": {"O–H": 0.97, "C–H": 1.08, "C–O": 1.25, "N–N": 1.32, "C–N": 1.33, "Mn–O": 2.13}, "neighbours": {"Mn": "4 O (2 at 2.13 and 2 at 2.20 Å) and 2 N at 2.21 Å [MnO₄N₂ octahedron, angles 75 to 105°]", "C1": "2 O at 1.25 and 1.26 Å (126° apart) and 1 C at 1.52 Å", "C2": "1 N at 1.33 Å and 2 C at 1.39 and 1.52 Å", "C3 and C5": "1 H at 1.08 Å and 2 C at 1.38 to 1.39 Å (C–C–C 117 to 118°)", "C4": "1 H at 1.09 Å, 1 N at 1.33 Å and 1 C at 1.39 Å (N–C–C 123°)", "O1": "2 H at 0.98 and 0.99 Å (110° apart) and 1 Mn at 2.20 Å", "O2": "1 C at 1.25 Å", "O3": "1 C at 1.26 Å and 1 Mn at 2.13 Å (C–O–Mn 118°)", "O4": "2 H at 0.97 and 0.98 Å (106° apart)", "N1": "1 N at 1.32 Å, 1 C at 1.33 Å (N–N–C 121°) and 1 Mn at 2.21 Å", "N2": "1 N at 1.32 Å and 1 C at 1.33 Å (N–N–C 119°)", "H1, H2 and H6": "1 C at 1.08 to 1.09 Å", "H3, H4 and H7": "1 O at 0.97 to 0.98 Å, facing 1 O at 1.77 to 1.83 Å (O–H···O 160 to 177°)", "H5": "1 O at 0.99 Å, facing 1 N at 1.85 Å (O–H···N 162°)"}, "lowest_mixture_of_other_formulas": [{"formula": "NH4CH2O2N", "space_group": "Ibam", "share_of_atoms": 0.483, "formation_energy_eV_per_atom": -0.731, "structure_is_from": "the Materials Project"}, {"formula": "NH4HCO3", "space_group": "Pccn", "share_of_atoms": 0.203, "formation_energy_eV_per_atom": -0.965, "structure_is_from": "the Materials Project"}, {"formula": "C", "share_of_atoms": 0.193}, {"formula": "MnCO3", "space_group": "R-3c", "share_of_atoms": 0.068, "formation_energy_eV_per_atom": -1.782, "structure_is_from": "the Materials Project"}, {"formula": "MnO(OH)", "space_group": "P2_1/c", "share_of_atoms": 0.054, "formation_energy_eV_per_atom": -1.754, "structure_is_from": "the Materials Project"}], "energy_above_that_mixture_meV_per_atom": 215}, "measured": ["Measured at 100 K: a = 5.312 Å, b = 7.315 Å, c = 9.742 Å, α = 80.58°, β = 89.66° and γ = 72.54° (Inorganica Chimica Acta, 2020; COD 1564075). The relaxed volume is 5.2% smaller. In the measured cell, the relaxed fractional coordinates put every atom but H within 0.09 Å of its measured place, and every H within 0.28 Å. A measured place of H is often rough, above all where it was found with X-rays, which hardly see H and put it too near the atom that it is bonded to.", "Measured: volume 9.62 Å³/atom (100 K, diffraction)."], "notes_on_the_results": {"notes": ["DFT reaches this structure both by itself and after a learned potential has taken the relaxation's first steps. No distortion of lower symmetry was looked for, except any that an order of spins or orbitals brings, so the crystal may be unstable against one.", "Another state ties with parallel spins, which are shown by convention.", "The lowest orders that were compared lie within 1 meV per magnetic atom of each other, so in this method the crystal would order only below about 10 K, if at all, unless other pairs of spins couple more strongly.", "Its volume ends 5% smaller than in the measured structure from which it began. The calculation leaves out thermal and zero-point expansion.", "The strongest bonds, judged by their lengths, form separate MnC₁₀O₆N₄H₁₀ and H₂O groups, and the shortest contact between those is O–H at 1.77 Å. Between atoms other than H it is O–O at 2.72 Å.", "The magnetic order is undecided, since the lowest states are too close to rank with confidence.", "The gap depends on the order: in r²SCAN+rVV10 and on the same k-points, another state, with opposed spins and no net moment, has a gap that is 0.07 eV wider.", "The band gap runs from the top of the valence bands at the zone-boundary point k = (0.5, 0.5, 0.5) in the majority spin to the bottom of the conduction bands at the zone-boundary point k = (0, 0, 0.5) in the other. The least direct gap within one spin lies at the zone-boundary point k = (0, 0.5, 0.5). Here k is in the reciprocal axes of the conventional cell."]}, "run_times": {"relaxation_and_ground_state": ["The learned potential PET-OMat, first guess at the structure, which DFT may not use (37 atoms): 19 s on 4 vCPUs (Intel Xeon).", "r²SCAN+rVV10 single point, 17 runs (spin-polarised): from 8 s (37 atoms, 24 k-points) to 61 s (37 atoms, 120 k-points) on 16 vCPUs, summing to 5.2 min.", "r²SCAN+rVV10 relaxation, 8 runs (spin-polarised): from 9 s (37 atoms, 30 k-points, 2 steps) to 72 s (37 atoms, 72 k-points, 16 steps) on 16 vCPUs, summing to 5.2 min.", "r²SCAN+rVV10 single point with band energies, 3 runs (37 atoms, 120 k-points, spin-polarised): from 25 s (bands at 112 k-points) to 1.8 min (bands at 240 k-points) on 16 vCPUs, summing to 2.6 min.", "Together these used 3.5 vCPU-hours."]}}